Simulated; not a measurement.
{"formula": "Lu2Mo3O12", "space_group": "C2/c", "property": "infrared spectrum", "method": {"name": "r²SCAN, from the harmonic vibrations at Γ and the Born charges", "program": "dft", "known_error": "In our tests of r²SCAN on 200 measured infrared and Raman lines of 41 crystals, half of the frequencies were within 1.6% and nine in ten within 7%, soft ones worst, but no intensity was compared with a measurement."}, "notes": ["By symmetry, the optical modes are 25Ag + 26Bg, seen in Raman spectra alone; and 24Au + 24Bu, seen in infrared spectra alone.", "Only a few kinds of bond are examined in naming a mode's motion, so it may also stretch others.", "The lines are at their harmonic, transverse frequencies. Stability away from Γ wasn't calculated. Intensities are areas, averaged over directions and for a mole of the formula as it's written. A relative one has the largest as 100, and is null where symmetry forbids the line. Brackets give the direction of the field that is absorbed. Only the main shares of the kinetic energy are given.", "The remaining notes are on the crystal's structure and ground state.", "In a wide-gap oxide of Ti, V, Nb, Ta, Mo or W, the gap in r²SCAN is typically 0 to 15% below the measured edge of absorption, by our tests."], "structure": {"cell": {"a": 7.421, "b": 11.173, "c": 11.193, "beta": 109.12}, "sites": [["Lu", "8f", 0.1669, 0.123, 0.0902], ["Mo", "4e", 0, 0.8716, 0.25], ["Mo", "8f", 0.1492, 0.388, 0.5594], ["O", "8f", 0.0569, 0.4613, 0.9159], ["O", "8f", 0.0515, 0.2809, 0.4439], ["O", "8f", 0.1299, 0.207, 0.8934], ["O", "8f", 0.133, 0.0463, 0.457], ["O", "8f", 0.1729, 0.0381, 0.7205], ["O", "8f", 0.2348, 0.313, 0.7067]], "relaxed_in": "r²SCAN", "starting_structure": "a guess, made by putting other elements into another crystal's structure, and relaxing or resizing it with learned potentials"}, "values": {"infrared_active_lines": 48, "strongest_line_cm-1": 673, "its_intensity_km_per_mol": 3425, "total_intensity_km_per_mol": 15260, "highest_polar_longitudinal_frequency_cm-1": 959, "lines": [{"frequency_cm-1": 53, "symmetry": "Au (∥ b)", "relative_intensity": 0, "raman_active": false, "kinetic_energy": "Lu 50%, Mo 31%, O 19%"}, {"frequency_cm-1": 65, "symmetry": "Bu (⊥ b)", "relative_intensity": 0, "raman_active": false, "kinetic_energy": "Lu 52%, Mo 27%, O 22%"}, {"frequency_cm-1": 80, "symmetry": "Ag", "relative_intensity": null, "raman_active": true, "kinetic_energy": "Mo 58%, O 26%, Lu 16%", "motion": "shifts MoO₄ groups"}, {"frequency_cm-1": 82, "symmetry": "Bg", "relative_intensity": null, "raman_active": true, "kinetic_energy": "Mo 46%, O 28%, Lu 26%", "motion": "shifts MoO₄ groups"}, {"frequency_cm-1": 95, "symmetry": "Bg", "relative_intensity": null, "raman_active": true, "kinetic_energy": "Lu 41%, Mo 39%, O 20%"}, {"frequency_cm-1": 97, "symmetry": "Ag", "relative_intensity": null, "raman_active": true, "kinetic_energy": "Lu 63%, Mo 22%"}, {"frequency_cm-1": 105, "symmetry": "Au (∥ b)", "relative_intensity": 0, "raman_active": false, "kinetic_energy": "Mo 56%, O 30%", "motion": "shifts MoO₄ groups"}, {"frequency_cm-1": 106, "symmetry": "Ag", "relative_intensity": null, "raman_active": true, "kinetic_energy": "Lu 84%"}, {"frequency_cm-1": 108, "symmetry": "Bg", "relative_intensity": null, "raman_active": true, "kinetic_energy": "Lu 64%, Mo 26%"}, {"frequency_cm-1": 110, "symmetry": "Bu (⊥ b)", "relative_intensity": 2, "raman_active": false, "kinetic_energy": "Mo 59%, O 24%, Lu 17%", "motion": "shifts MoO₄ groups"}, {"frequency_cm-1": 112, "symmetry": "Au (∥ b)", "relative_intensity": 0, "raman_active": false, "kinetic_energy": "Lu 62%, Mo 27%"}, {"frequency_cm-1": 120, "symmetry": "Bg", "relative_intensity": null, "raman_active": true, "kinetic_energy": "Lu 77%"}, {"frequency_cm-1": 122, "symmetry": "Bu (⊥ b)", "relative_intensity": 0, "raman_active": false, "kinetic_energy": "Mo 43%, O 40%, Lu 16%"}, {"frequency_cm-1": 123, "symmetry": "Ag", "relative_intensity": null, "raman_active": true, "kinetic_energy": "Lu 82%"}, {"frequency_cm-1": 125, "symmetry": "Au (∥ b)", "relative_intensity": 1, "raman_active": false, "kinetic_energy": "Lu 48%, Mo 32%, O 20%"}, {"frequency_cm-1": 127, "symmetry": "Bu (⊥ b)", "relative_intensity": 3, "raman_active": false, "kinetic_energy": "Mo 40%, Lu 34%, O 26%"}, {"frequency_cm-1": 127, "symmetry": "Bg", "relative_intensity": null, "raman_active": true, "kinetic_energy": "Lu 55%, O 26%, Mo 19%"}, {"frequency_cm-1": 141, "symmetry": "Au (∥ b)", "relative_intensity": 0, "raman_active": false, "kinetic_energy": "Mo 53%, Lu 24%, O 24%", "motion": "shifts MoO₄ groups"}, {"frequency_cm-1": 150, "symmetry": "Ag", "relative_intensity": null, "raman_active": true, "kinetic_energy": "Mo 46%, Lu 35%, O 19%", "motion": "shifts MoO₄ groups"}, {"frequency_cm-1": 155, "symmetry": "Bu (⊥ b)", "relative_intensity": 14, "raman_active": false, "kinetic_energy": "O 49%, Lu 38%"}, {"frequency_cm-1": 162, "symmetry": "Ag", "relative_intensity": null, "raman_active": true, "kinetic_energy": "Mo 48%, O 48%", "motion": "shifts MoO₄ groups"}, {"frequency_cm-1": 164, "symmetry": "Bu (⊥ b)", "relative_intensity": 14, "raman_active": false, "kinetic_energy": "O 57%, Lu 27%, Mo 16%"}, {"frequency_cm-1": 165, "symmetry": "Bg", "relative_intensity": null, "raman_active": true, "kinetic_energy": "O 69%, Mo 21%"}, {"frequency_cm-1": 168, "symmetry": "Au (∥ b)", "relative_intensity": 4, "raman_active": false, "kinetic_energy": "O 43%, Lu 34%, Mo 24%"}, {"frequency_cm-1": 176, "symmetry": "Bg", "relative_intensity": null, "raman_active": true, "kinetic_energy": "Mo 60%, O 31%", "motion": "shifts MoO₄ groups"}, {"frequency_cm-1": 176, "symmetry": "Ag", "relative_intensity": null, "raman_active": true, "kinetic_energy": "O 57%, Mo 41%", "motion": "shifts MoO₄ groups"}, {"frequency_cm-1": 191, "symmetry": "Bu (⊥ b)", "relative_intensity": 0, "raman_active": false, "kinetic_energy": "O 61%, Mo 32%"}, {"frequency_cm-1": 193, "symmetry": "Bg", "relative_intensity": null, "raman_active": true, "kinetic_energy": "Mo 59%, O 40%", "motion": "shifts MoO₄ groups"}, {"frequency_cm-1": 204, "symmetry": "Bu (⊥ b)", "relative_intensity": 0, "raman_active": false, "kinetic_energy": "O 46%, Mo 37%, Lu 17%"}, {"frequency_cm-1": 206, "symmetry": "Ag", "relative_intensity": null, "raman_active": true, "kinetic_energy": "O 74%, Mo 24%"}, {"frequency_cm-1": 211, "symmetry": "Bg", "relative_intensity": null, "raman_active": true, "kinetic_energy": "O 57%, Mo 41%"}, {"frequency_cm-1": 213, "symmetry": "Au (∥ b)", "relative_intensity": 3, "raman_active": false, "kinetic_energy": "O 84%", "motion": "turns MoO₄ groups"}, {"frequency_cm-1": 214, "symmetry": "Ag", "relative_intensity": null, "raman_active": true, "kinetic_energy": "O 88%", "motion": "turns MoO₄ groups"}, {"frequency_cm-1": 214, "symmetry": "Au (∥ b)", "relative_intensity": 0, "raman_active": false, "kinetic_energy": "O 91%", "motion": "turns MoO₄ groups"}, {"frequency_cm-1": 233, "symmetry": "Bu (⊥ b)", "relative_intensity": 1, "raman_active": false, "kinetic_energy": "O 95%", "motion": "turns MoO₄ groups"}, {"frequency_cm-1": 236, "symmetry": "Au (∥ b)", "relative_intensity": 5, "raman_active": false, "kinetic_energy": "O 78%"}, {"frequency_cm-1": 237, "symmetry": "Bg", "relative_intensity": null, "raman_active": true, "kinetic_energy": "O 86%", "motion": "turns MoO₄ groups"}, {"frequency_cm-1": 248, "symmetry": "Bg", "relative_intensity": null, "raman_active": true, "kinetic_energy": "O 89%"}, {"frequency_cm-1": 249, "symmetry": "Bu (⊥ b)", "relative_intensity": 3, "raman_active": false, "kinetic_energy": "O 91%", "motion": "turns MoO₄ groups"}, {"frequency_cm-1": 256, "symmetry": "Ag", "relative_intensity": null, "raman_active": true, "kinetic_energy": "O 84%"}, {"frequency_cm-1": 273, "symmetry": "Bu (⊥ b)", "relative_intensity": 0, "raman_active": false, "kinetic_energy": "O 86%", "motion": "turns MoO₄ groups"}, {"frequency_cm-1": 279, "symmetry": "Au (∥ b)", "relative_intensity": 10, "raman_active": false, "kinetic_energy": "O 91%"}, {"frequency_cm-1": 279, "symmetry": "Bg", "relative_intensity": null, "raman_active": true, "kinetic_energy": "O 95%", "motion": "turns MoO₄ groups"}, {"frequency_cm-1": 283, "symmetry": "Bg", "relative_intensity": null, "raman_active": true, "kinetic_energy": "O 86%", "motion": "turns MoO₄ groups"}, {"frequency_cm-1": 289, "symmetry": "Ag", "relative_intensity": null, "raman_active": true, "kinetic_energy": "O 87%", "motion": "turns MoO₄ groups"}, {"frequency_cm-1": 305, "symmetry": "Au (∥ b)", "relative_intensity": 4, "raman_active": false, "kinetic_energy": "O 96%", "motion": "turns MoO₄ groups"}, {"frequency_cm-1": 307, "symmetry": "Ag", "relative_intensity": null, "raman_active": true, "kinetic_energy": "O 96%", "motion": "bends MoO₄ groups"}, {"frequency_cm-1": 315, "symmetry": "Bg", "relative_intensity": null, "raman_active": true, "kinetic_energy": "O 85%", "motion": "bends MoO₄ groups"}, {"frequency_cm-1": 317, "symmetry": "Bu (⊥ b)", "relative_intensity": 6, "raman_active": false, "kinetic_energy": "O 95%", "motion": "stretches Lu–O"}, {"frequency_cm-1": 327, "symmetry": "Au (∥ b)", "relative_intensity": 0, "raman_active": false, "kinetic_energy": "O 96%", "motion": "bends MoO₄ groups"}, {"frequency_cm-1": 327, "symmetry": "Bu (⊥ b)", "relative_intensity": 13, "raman_active": false, "kinetic_energy": "O 91%", "motion": "bends MoO₄ groups"}, {"frequency_cm-1": 333, "symmetry": "Au (∥ b)", "relative_intensity": 3, "raman_active": false, "kinetic_energy": "O 93%", "motion": "bends MoO₄ groups"}, {"frequency_cm-1": 337, "symmetry": "Ag", "relative_intensity": null, "raman_active": true, "kinetic_energy": "O 93%", "motion": "bends MoO₄ groups"}, {"frequency_cm-1": 349, "symmetry": "Au (∥ b)", "relative_intensity": 0, "raman_active": false, "kinetic_energy": "O 95%", "motion": "bends MoO₄ groups"}, {"frequency_cm-1": 356, "symmetry": "Bu (⊥ b)", "relative_intensity": 9, "raman_active": false, "kinetic_energy": "O 94%", "motion": "bends MoO₄ groups"}, {"frequency_cm-1": 360, "symmetry": "Ag", "relative_intensity": null, "raman_active": true, "kinetic_energy": "O 89%", "motion": "bends MoO₄ groups"}, {"frequency_cm-1": 363, "symmetry": "Bg", "relative_intensity": null, "raman_active": true, "kinetic_energy": "O 92%", "motion": "bends MoO₄ groups"}, {"frequency_cm-1": 380, "symmetry": "Bu (⊥ b)", "relative_intensity": 0, "raman_active": false, "kinetic_energy": "O 93%", "motion": "bends MoO₄ groups"}, {"frequency_cm-1": 380, "symmetry": "Bg", "relative_intensity": null, "raman_active": true, "kinetic_energy": "O 79%, Mo 19%"}, {"frequency_cm-1": 384, "symmetry": "Ag", "relative_intensity": null, "raman_active": true, "kinetic_energy": "O 86%", "motion": "bends MoO₄ groups"}, {"frequency_cm-1": 397, "symmetry": "Bg", "relative_intensity": null, "raman_active": true, "kinetic_energy": "O 93%", "motion": "bends MoO₄ groups"}, {"frequency_cm-1": 397, "symmetry": "Au (∥ b)", "relative_intensity": 0, "raman_active": false, "kinetic_energy": "O 97%", "motion": "bends MoO₄ groups"}, {"frequency_cm-1": 406, "symmetry": "Bu (⊥ b)", "relative_intensity": 0, "raman_active": false, "kinetic_energy": "O 96%", "motion": "bends MoO₄ groups"}, {"frequency_cm-1": 406, "symmetry": "Ag", "relative_intensity": null, "raman_active": true, "kinetic_energy": "O 94%", "motion": "bends MoO₄ groups"}, {"frequency_cm-1": 413, "symmetry": "Au (∥ b)", "relative_intensity": 0, "raman_active": false, "kinetic_energy": "O 96%", "motion": "bends MoO₄ groups"}, {"frequency_cm-1": 413, "symmetry": "Ag", "relative_intensity": null, "raman_active": true, "kinetic_energy": "O 99%", "motion": "bends MoO₄ groups"}, {"frequency_cm-1": 413, "symmetry": "Bg", "relative_intensity": null, "raman_active": true, "kinetic_energy": "O 97%", "motion": "bends MoO₄ groups"}, {"frequency_cm-1": 413, "symmetry": "Bg", "relative_intensity": null, "raman_active": true, "kinetic_energy": "O 94%", "motion": "bends MoO₄ groups"}, {"frequency_cm-1": 423, "symmetry": "Bu (⊥ b)", "relative_intensity": 0, "raman_active": false, "kinetic_energy": "O 96%", "motion": "bends MoO₄ groups"}, {"frequency_cm-1": 425, "symmetry": "Ag", "relative_intensity": null, "raman_active": true, "kinetic_energy": "O 96%", "motion": "bends MoO₄ groups"}, {"frequency_cm-1": 433, "symmetry": "Au (∥ b)", "relative_intensity": 7, "raman_active": false, "kinetic_energy": "O 95%", "motion": "bends MoO₄ groups"}, {"frequency_cm-1": 477, "symmetry": "Bu (⊥ b)", "relative_intensity": 3, "raman_active": false, "kinetic_energy": "O 92%", "motion": "bends MoO₄ groups"}, {"frequency_cm-1": 485, "symmetry": "Au (∥ b)", "relative_intensity": 6, "raman_active": false, "kinetic_energy": "O 94%", "motion": "bends MoO₄ groups"}, {"frequency_cm-1": 501, "symmetry": "Bg", "relative_intensity": null, "raman_active": true, "kinetic_energy": "O 98%", "motion": "bends MoO₄ groups"}, {"frequency_cm-1": 503, "symmetry": "Ag", "relative_intensity": null, "raman_active": true, "kinetic_energy": "O 99%", "motion": "bends MoO₄ groups"}, {"frequency_cm-1": 673, "symmetry": "Bu (⊥ b)", "relative_intensity": 100, "raman_active": false, "kinetic_energy": "O 76%, Mo 24%", "motion": "stretches Mo–O antisymmetrically"}, {"frequency_cm-1": 674, "symmetry": "Au (∥ b)", "relative_intensity": 0, "raman_active": false, "kinetic_energy": "O 77%, Mo 23%", "motion": "stretches Mo–O antisymmetrically"}, {"frequency_cm-1": 727, "symmetry": "Bu (⊥ b)", "relative_intensity": 45, "raman_active": false, "kinetic_energy": "O 76%, Mo 24%", "motion": "stretches Mo–O antisymmetrically"}, {"frequency_cm-1": 734, "symmetry": "Bg", "relative_intensity": null, "raman_active": true, "kinetic_energy": "O 87%", "motion": "stretches Mo–O antisymmetrically"}, {"frequency_cm-1": 737, "symmetry": "Au (∥ b)", "relative_intensity": 44, "raman_active": false, "kinetic_energy": "O 88%", "motion": "stretches Mo–O antisymmetrically"}, {"frequency_cm-1": 738, "symmetry": "Ag", "relative_intensity": null, "raman_active": true, "kinetic_energy": "O 87%", "motion": "stretches Mo–O antisymmetrically"}, {"frequency_cm-1": 752, "symmetry": "Ag", "relative_intensity": null, "raman_active": true, "kinetic_energy": "O 88%", "motion": "stretches Mo–O antisymmetrically"}, {"frequency_cm-1": 756, "symmetry": "Bu (⊥ b)", "relative_intensity": 23, "raman_active": false, "kinetic_energy": "O 88%", "motion": "stretches Mo–O antisymmetrically"}, {"frequency_cm-1": 758, "symmetry": "Bg", "relative_intensity": null, "raman_active": true, "kinetic_energy": "O 87%", "motion": "stretches Mo–O antisymmetrically"}, {"frequency_cm-1": 768, "symmetry": "Au (∥ b)", "relative_intensity": 27, "raman_active": false, "kinetic_energy": "O 84%, Mo 16%", "motion": "stretches Mo–O antisymmetrically"}, {"frequency_cm-1": 793, "symmetry": "Bg", "relative_intensity": null, "raman_active": true, "kinetic_energy": "O 82%, Mo 18%", "motion": "stretches Mo–O antisymmetrically"}, {"frequency_cm-1": 800, "symmetry": "Ag", "relative_intensity": null, "raman_active": true, "kinetic_energy": "O 84%, Mo 16%", "motion": "stretches Mo–O antisymmetrically"}, {"frequency_cm-1": 823, "symmetry": "Bu (⊥ b)", "relative_intensity": 50, "raman_active": false, "kinetic_energy": "O 84%, Mo 15%", "motion": "stretches Mo–O antisymmetrically"}, {"frequency_cm-1": 827, "symmetry": "Ag", "relative_intensity": null, "raman_active": true, "kinetic_energy": "O 84%, Mo 16%", "motion": "stretches Mo–O antisymmetrically"}, {"frequency_cm-1": 851, "symmetry": "Bg", "relative_intensity": null, "raman_active": true, "kinetic_energy": "O 81%, Mo 19%", "motion": "stretches Mo–O antisymmetrically"}, {"frequency_cm-1": 864, "symmetry": "Bu (⊥ b)", "relative_intensity": 20, "raman_active": false, "kinetic_energy": "O 82%, Mo 18%", "motion": "stretches Mo–O antisymmetrically"}, {"frequency_cm-1": 877, "symmetry": "Au (∥ b)", "relative_intensity": 2, "raman_active": false, "kinetic_energy": "O 91%", "motion": "stretches Mo–O"}, {"frequency_cm-1": 906, "symmetry": "Bg", "relative_intensity": null, "raman_active": true, "kinetic_energy": "O 90%", "motion": "stretches Mo–O"}, {"frequency_cm-1": 914, "symmetry": "Bg", "relative_intensity": null, "raman_active": true, "kinetic_energy": "O 86%", "motion": "stretches Mo–O antisymmetrically"}, {"frequency_cm-1": 915, "symmetry": "Ag", "relative_intensity": null, "raman_active": true, "kinetic_energy": "O 93%", "motion": "stretches Mo–O"}, {"frequency_cm-1": 919, "symmetry": "Bu (⊥ b)", "relative_intensity": 3, "raman_active": false, "kinetic_energy": "O 93%", "motion": "stretches Mo–O"}, {"frequency_cm-1": 922, "symmetry": "Au (∥ b)", "relative_intensity": 11, "raman_active": false, "kinetic_energy": "O 96%", "motion": "stretches Mo–O"}, {"frequency_cm-1": 927, "symmetry": "Ag", "relative_intensity": null, "raman_active": true, "kinetic_energy": "O 96%", "motion": "stretches Mo–O"}, {"frequency_cm-1": 928, "symmetry": "Au (∥ b)", "relative_intensity": 7, "raman_active": false, "kinetic_energy": "O 87%", "motion": "stretches Mo–O"}]}, "ground_state": {"method": "r²SCAN", "program": "dft", "energy_above_hull_meV_per_atom": 8, "magnetic_order": "none"}, "notes_on_the_results": {"notes": ["The Born charges, as means over directions and each element's atoms, are 4.52 for Lu, 5.01 for Mo and −2.01 for O. A line's dipole needn't follow from the mean Born charges, since their principal values run from −4.07 to −0.70 for O.", "The remaining notes are on the crystal's structure and ground state.", "The crystal lies 8 meV per atom above another structure of this formula, one from the Materials Project in space group Pbcn."]}, "run_times": {"this_property": ["r²SCAN DFPT Γ-point phonons, permittivity and Born charges with their ground state (34 atoms, 24 k-points, further k-points of its own for the field's response): 2.6 min on 16 vCPUs (AMD EPYC)."]}}